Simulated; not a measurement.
{"material": "amorphous SiO₂/largely crystalline HfO₂ with an oxide layer of Dy, at 3.6×10¹⁴ cations/cm²", "family": "thinner and thicker dipole layers between amorphous silica and largely crystalline hafnia", "design": {"dopant": "Dy", "codopant": null, "share": 50, "cations": 4}, "added_cations_1e14_per_cm2": {"Dy": 3.63}, "method": "Learned potentials made this structure. NEP89 quenched the two films, and PET-MAD relaxed them, and then, with every mass set to 25 u, melted the middle of the stack at 5000 K, held it at 3200 K for 4.5 ps, cooled it to 1400 K in 9 ps and then to 100 K, and relaxed it. r²SCAN in our DFT code at 500 eV (PAW, Γ point, dipole correction) then relaxed it for up to 12 steps, towards 0.12 eV/Å. Atoms tagged 0 stayed where the potentials put them, and those tagged 2 moved as one body. The undoped stacks' and crystalline oxides' values were calculated beforehand in our DFT code, with the same PAW files. A threshold shift is the vacuum step of a blank, which is the same stack with a layer of HfO₂, less this stack's. The learned potential is poor for open 4f shells, so it melted Y in place of Dy, and only the DFT relaxation tells the two apart. There Dy is trivalent, with its 4f electrons held in the core, so their levels are left out of the gap. The blank's layer has as many cations as this one. What HSE06 adds to the blank is taken from a blank with eight. No cell was tested for whether bonds still join the silica to the hafnia.", "check_against_measurements": "At this dose the method failed its check. With La, Al and Y, mean shifts from the blank were 0.165 V off, where predicting no shift gives 0.166, though the three came out in the measured order. From the stack with no layer, which wasn't the check's zero, they were 0.05 V off. The measured values were interpolated or scaled from other doses, and the other elements and quantities are unchecked at this one. Measured with Dy alone, in other stacks: about −0.25 V from a 1 nm cap, of which an unknown share reached the interface (Van Elshocht et al., Journal of Vacuum Science and Technology B 27, 209, 2009).", "limits": "There is no silicon channel, gate metal or fixed charge, and the layer was put at the interface by hand. The potentials have no explicit long-range electrostatics. PET-MAD's energies favour large dipoles more than r²SCAN's do, so it probably exaggerates differences between layers. The slab's free faces can set its gap. The melt's height is fixed by an assumed volume for each oxide, which the added thickness mostly repeats.", "note": "This is one small glass. Its step scatters from glass to glass by 0.6 to 1.2 V, depending on the layer, so only the mean of many is a prediction. A state's shares are as our DFT code divides it among the atoms, and another division would give other shares.", "caution": "Some of these results are doubtful; see the notes after them.", "zero_of_the_shifts": "The blank only adds HfO₂ to HfO₂, which should shift nothing, yet its vacuum step lies 0.21 ± 0.05 V from that of the stack with no layer, for an unknown cause. So the zero of these shifts is unsure by about that much, and those from the blank were mostly more negative than the measured ones. This layer's mean shift is negative from the blank and positive from the stack with no layer, so the calculation doesn't show which way it moves a threshold.", "threshold_shift_of_all_cells_V": {"mean": -0.096, "standard_error": 0.072, "cells": 127, "mean_from_the_stack_with_no_layer": 0.116}, "r2SCAN": {"vacuum_step_hafnia_less_silica_eV": -1.53, "slab_gap_eV": 4.153, "highest_filled_state_shares": {"O": 0.94, "Si": 0.0, "Hf": 0.06, "Dy": 0.0}, "lowest_empty_state_shares": {"O": 0.4, "Si": 0.0, "Hf": 0.6, "Dy": 0.0}, "threshold_shift_V": -0.257, "largest_force_left_eV_per_angstrom": 0.452, "dopants": {"Dy": {"effective_coordination_number": 4.75, "oxygen_bond_angstrom": 2.252, "share_of_its_oxygens_on_Si": 0.42, "share_of_its_oxygens_on_Hf": 0.68}}, "Si_O_Si_bridges": 42, "oxygens_on_one_Si": 12, "O_O_bonds": 0}, "structure_from_the_learned_potentials": {"cell_angstrom": [10.5, 10.5, 28.0], "elements": "O O O O O Si Si O Si Si Si Si O O O O O O Si O O O Si O Si Si O Si Si O O O O O O Si O O O O Si O O O O Si Si Si O O O Si Si Si O O O O O O O Si O O O Si O O Si Si O O Hf O O O Hf Hf O O O O Hf O O Hf O O Hf O Hf O O O Hf O O O O O Hf Hf O O O O O O O Hf O O O O O O O Hf Hf Hf Hf O O O O O Hf O O Hf Hf O O Hf Hf O O Hf Hf O Hf Hf O O Dy O O O O Dy O Dy O Dy", "tags": "0001110111010010110000111011001110100011000101001010110000100111100011111221121121211121112222111222211222222112111211222111222222121121121112211111111111", "positions_angstrom": [[0.65, 7.372, 8.672], [7.923, 1.244, 8.9], [8.606, 9.774, 5.887], [2.304, 2.539, 12.907], [1.479, 10.439, 13.641], [7.365, 7.176, 10.014], [7.054, 9.508, 6.33], [6.08, 8.185, 10.222], [8.105, 2.838, 9.283], [5.0, 9.38, 10.521], [3.577, 5.791, 7.262], [0.331, 10.26, 14.787], [9.646, 9.429, 8.195], [1.666, 3.479, 5.335], [8.852, 7.886, 10.198], [0.365, 2.667, 7.434], [10.024, 6.612, 14.56], [2.36, 5.072, 13.38], [6.63, 6.561, 7.065], [2.725, 1.775, 6.957], [2.504, 6.864, 6.663], [7.392, 6.573, 8.51], [1.644, 1.067, 12.502], [3.514, 9.282, 9.793], [6.17, 4.556, 11.042], [6.426, 0.661, 8.638], [5.634, 0.298, 10.014], [9.713, 2.697, 11.893], [10.016, 9.482, 6.627], [9.395, 3.806, 5.563], [9.34, 2.953, 10.337], [7.159, 5.911, 11.046], [8.552, 6.102, 16.618], [0.58, 0.2, 6.444], [7.133, 8.099, 15.588], [1.262, 1.297, 7.447], [8.175, 3.65, 7.876], [7.003, 2.709, 5.636], [6.867, 3.364, 10.177], [3.242, 6.694, 11.159], [0.353, 3.848, 6.287], [1.536, 0.612, 8.875], [5.041, 6.431, 7.354], [4.344, 0.948, 13.82], [3.737, 4.37, 6.517], [5.22, 10.138, 13.64], [5.783, 1.675, 5.946], [3.136, 2.977, 5.952], [8.588, 2.503, 13.04], [4.432, 2.27, 5.219], [1.753, 1.287, 17.025], [7.929, 3.869, 6.289], [3.342, 5.401, 10.235], [2.088, 10.095, 10.022], [6.676, 9.743, 7.903], [6.801, 7.912, 6.16], [5.627, 1.62, 7.58], [6.175, 0.134, 5.504], [4.878, 4.914, 10.148], [0.434, 5.36, 6.904], [0.163, 8.031, 6.21], [10.174, 8.456, 9.394], [0.764, 9.192, 10.376], [5.721, 4.099, 12.513], [2.456, 7.321, 14.802], [0.928, 6.899, 7.116], [2.892, 5.455, 8.694], [7.207, 5.324, 6.178], [5.618, 7.597, 15.44], [1.763, 4.008, 12.321], [0.139, 3.992, 12.348], [2.392, 4.21, 10.87], [8.436, 5.504, 18.526], [1.532, 0.133, 20.769], [10.276, 8.238, 22.779], [6.819, 6.594, 19.161], [5.012, 5.916, 18.484], [3.279, 1.55, 21.252], [0.171, 1.396, 11.926], [6.553, 9.486, 18.499], [6.78, 0.18, 22.723], [0.898, 9.206, 15.851], [10.277, 6.798, 21.255], [10.401, 4.102, 15.418], [8.671, 3.579, 18.015], [9.072, 8.026, 15.882], [5.028, 7.913, 20.965], [4.807, 8.891, 14.677], [1.638, 0.063, 18.633], [5.031, 1.774, 17.201], [5.028, 9.386, 22.354], [8.539, 5.384, 20.769], [3.278, 0.181, 22.725], [8.525, 7.91, 20.967], [3.143, 2.772, 17.395], [3.268, 1.345, 19.182], [9.311, 9.652, 14.494], [6.774, 8.239, 22.781], [5.028, 2.664, 20.962], [6.78, 5.429, 22.724], [5.028, 4.136, 22.352], [1.677, 5.447, 18.708], [3.595, 9.708, 17.649], [10.281, 5.43, 22.729], [3.278, 5.431, 22.727], [3.279, 8.24, 22.779], [8.539, 0.133, 20.769], [1.531, 5.383, 20.77], [10.28, 0.178, 22.727], [8.211, 1.165, 14.606], [1.584, 6.314, 16.898], [8.529, 2.662, 20.967], [3.244, 6.806, 19.119], [10.255, 0.954, 18.936], [1.356, 8.691, 18.294], [1.528, 7.911, 20.968], [7.248, 2.904, 15.324], [1.208, 5.661, 15.039], [3.277, 6.801, 21.254], [6.776, 6.8, 21.255], [1.529, 9.386, 22.354], [6.767, 0.07, 13.814], [3.631, 4.405, 18.492], [1.289, 3.664, 17.997], [5.033, 0.137, 20.768], [10.28, 2.989, 22.776], [8.529, 9.385, 22.354], [6.777, 2.99, 22.778], [1.531, 2.661, 20.965], [1.531, 4.135, 22.354], [8.33, 10.36, 18.566], [3.281, 2.989, 22.778], [4.746, 7.222, 16.804], [2.523, 8.198, 16.768], [6.778, 1.552, 21.253], [10.259, 6.182, 19.09], [8.212, 1.028, 16.801], [8.532, 4.135, 22.353], [5.041, 0.211, 18.594], [10.279, 1.283, 15.06], [6.886, 2.693, 17.385], [10.28, 1.548, 21.252], [5.03, 5.386, 20.768], [6.264, 4.551, 17.656], [3.798, 7.147, 13.157], [9.142, 8.855, 17.632], [3.309, 3.64, 15.656], [6.833, 1.497, 19.1], [4.849, 9.328, 12.187], [8.534, 4.83, 14.817], [5.471, 6.403, 14.36], [10.33, 2.408, 17.021], [2.521, 0.475, 11.31], [4.454, 3.062, 13.972]]}, "structure_after_r2SCAN": {"cell_angstrom": [10.5, 10.5, 28.0], "elements": "O O O O O Si Si O Si Si Si Si O O O O O O Si O O O Si O Si Si O Si Si O O O O O O Si O O O O Si O O O O Si Si Si O O O Si Si Si O O O O O O O Si O O O Si O O Si Si O O Hf O O O Hf Hf O O O O Hf O O Hf O O Hf O Hf O O O Hf O O O O O Hf Hf O O O O O O O Hf O O O O O O O Hf Hf Hf Hf O O O O O Hf O O Hf Hf O O Hf Hf O O Hf Hf O Hf Hf O O Dy O O O O Dy O Dy O Dy", "tags": "0001110111010010110000111011001110100011000101001010110000100111100011111221121121211121112222111222211222222112111211222111222222121121121112211111111111", "positions_angstrom": [[0.65, 7.372, 8.672], [7.923, 1.244, 8.9], [8.606, 9.774, 5.887], [2.356, 2.689, 12.902], [1.51, 10.586, 13.541], [7.396, 7.207, 9.996], [7.054, 9.508, 6.33], [6.107, 8.2, 10.17], [8.133, 2.837, 9.269], [4.992, 9.36, 10.45], [3.577, 5.791, 7.262], [0.282, 10.508, 14.574], [9.646, 9.429, 8.195], [1.666, 3.479, 5.335], [8.875, 7.911, 10.195], [0.365, 2.667, 7.434], [9.82, 7.01, 14.264], [2.233, 5.331, 13.278], [6.63, 6.561, 7.065], [2.725, 1.775, 6.957], [2.504, 6.864, 6.663], [7.392, 6.573, 8.51], [1.778, 1.222, 12.428], [3.509, 9.272, 9.727], [6.22, 4.611, 10.994], [6.426, 0.661, 8.638], [5.618, 0.302, 9.993], [9.829, 2.807, 11.725], [10.016, 9.482, 6.627], [9.395, 3.806, 5.563], [9.46, 3.003, 10.165], [7.22, 5.951, 11.045], [8.465, 6.528, 16.402], [0.58, 0.2, 6.444], [7.161, 8.722, 15.632], [1.262, 1.297, 7.447], [8.175, 3.65, 7.876], [7.003, 2.709, 5.636], [6.955, 3.365, 10.251], [3.501, 6.729, 11.133], [0.353, 3.848, 6.287], [1.536, 0.612, 8.875], [5.041, 6.431, 7.354], [4.177, 0.982, 13.637], [3.737, 4.37, 6.517], [5.141, 10.245, 13.461], [5.783, 1.675, 5.946], [3.136, 2.977, 5.952], [8.607, 2.607, 12.767], [4.432, 2.27, 5.219], [1.702, 1.61, 16.7], [7.929, 3.869, 6.289], [3.484, 5.436, 10.194], [2.114, 10.116, 10.016], [6.676, 9.743, 7.903], [6.801, 7.912, 6.16], [5.627, 1.62, 7.58], [6.175, 0.134, 5.504], [5.007, 4.93, 9.989], [0.434, 5.36, 6.904], [0.163, 8.031, 6.21], [10.2, 8.475, 9.4], [0.791, 9.21, 10.38], [5.687, 4.304, 12.483], [2.491, 7.547, 14.626], [0.928, 6.899, 7.116], [2.892, 5.455, 8.694], [7.207, 5.324, 6.178], [5.791, 7.929, 15.374], [1.836, 4.124, 12.281], [0.215, 4.118, 12.157], [2.582, 4.26, 10.88], [8.367, 5.828, 18.269], [1.46, 0.496, 20.464], [10.204, 8.601, 22.474], [6.75, 6.918, 18.879], [4.956, 6.18, 18.23], [3.207, 1.913, 20.948], [0.306, 1.528, 11.804], [6.521, 9.866, 18.254], [6.708, 0.543, 22.419], [0.722, 9.382, 15.64], [10.205, 7.161, 20.951], [10.16, 4.509, 15.125], [8.614, 3.926, 17.697], [9.114, 8.414, 15.763], [4.956, 8.276, 20.661], [4.838, 9.008, 14.524], [1.568, 0.426, 18.325], [5.001, 2.053, 16.83], [4.956, 9.749, 22.049], [8.467, 5.747, 20.465], [3.206, 0.543, 22.421], [8.453, 8.273, 20.663], [3.101, 3.086, 17.082], [3.22, 1.697, 18.864], [9.233, 9.965, 14.252], [6.702, 8.602, 22.477], [4.956, 3.027, 20.657], [6.708, 5.792, 22.42], [4.956, 4.498, 22.048], [1.597, 5.752, 18.399], [3.568, 10.021, 17.338], [10.209, 5.792, 22.424], [3.206, 5.794, 22.422], [3.207, 8.603, 22.475], [8.467, 0.496, 20.465], [1.459, 5.746, 20.465], [10.208, 0.541, 22.422], [8.179, 1.394, 14.334], [1.346, 6.649, 16.63], [8.457, 3.024, 20.662], [3.152, 7.144, 18.738], [10.207, 1.363, 18.653], [1.351, 9.049, 18.049], [1.456, 8.274, 20.664], [7.053, 3.174, 14.987], [0.973, 6.056, 14.745], [3.205, 7.164, 20.95], [6.704, 7.163, 20.951], [1.457, 9.748, 22.05], [6.634, 0.383, 13.612], [3.554, 4.696, 18.24], [1.251, 4.002, 17.607], [4.961, 0.5, 20.464], [10.208, 3.352, 22.472], [8.457, 9.747, 22.05], [6.705, 3.353, 22.474], [1.459, 3.024, 20.66], [1.459, 4.498, 22.049], [8.291, 10.749, 18.308], [3.209, 3.352, 22.474], [4.762, 7.491, 16.604], [2.537, 8.424, 16.588], [6.706, 1.914, 20.949], [10.188, 6.508, 18.811], [8.187, 1.399, 16.522], [8.46, 4.498, 22.049], [4.986, 0.542, 18.281], [10.261, 1.548, 14.805], [6.841, 3.019, 17.083], [10.208, 1.911, 20.948], [4.958, 5.749, 20.463], [6.21, 4.873, 17.344], [4.005, 7.0, 13.18], [9.177, 9.236, 17.531], [3.497, 3.883, 15.367], [6.743, 1.888, 18.809], [4.85, 9.334, 12.093], [8.216, 5.346, 14.587], [6.005, 6.654, 14.359], [10.27, 2.778, 16.664], [2.614, 0.548, 11.242], [4.846, 2.981, 14.02]]}, "notes_on_the_results": {"known_limit": "Where our DFT code holds a lanthanide's 4f shell in the core, it uses pslibrary's PAW files with an added f projector. That projector was set by agreement with VASP, so a repeat in VASP isn't wholly independent. "}, "run_times": ["melt and quench of 2 cells with the learned potential PET-MAD, 64 runs (154 atoms): 2,453 to 8,651 s each on 4 vCPUs (AMD EPYC, Intel Xeon).", "r²SCAN relaxation in our DFT code, 128 runs (154 atoms): 119 to 1,497 s each on 16 vCPUs (AMD EPYC, Intel Xeon).", "HSE06 single point in our DFT code, 4 runs (154 atoms): 420 to 805 s each on 16 vCPUs (AMD EPYC, Intel Xeon)."]}